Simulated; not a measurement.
{"property": "core-level binding energies and their shifts (XPS)", "surface": "bare Cu(111)", "species": "SbBr3 (antimony tribromide), after a reaction on the surface. It is split into Sb (bonded to the surface's Cu) and 3 × Br (bonded to the surface's Cu). Within the adsorbate 3 Br–Sb bonds opened.", "structure_from": "r²SCAN+rVV10 in our DFT code relaxed it, after a search with a learned potential. That search was for the whole adsorbate and met this product on the way, so other products may lie lower, and the barrier to it wasn't calculated. In that functional it lies at -4.43 eV from the clean slab and the free adsorbate.", "series": ["Core levels of the products of the adsorption of compounds of Sb on bare Cu(111), changing the ligands", "Core levels of the products of the adsorption of the compounds MBr3 on bare Cu(111), changing the central atom M", "Core levels of the products of the adsorption of SbBr3 on the metals, nitrides and oxides that meet in selective deposition, changing the surface"], "slab": "The slab was cut from the bulk crystal, with 4 atomic layers. The lowest 2 are held at the bulk's places. Here its cell has 64 Cu, Sb and 3 Br in all, on 0.88 nm², which makes 1.14 of the added species per nm².", "definition": "A binding energy is the energy that takes one electron out of that atom's core shell, with the other electrons relaxed and the nuclei held, as in the main line of an X-ray photoelectron spectrum (XPS). It counts from the Fermi level. For a shift from a gas, the clean face's work function is added. A shift is this line less the other, so that a positive one is a higher binding energy. Its initial-state part is the change in the depth of the shell's Kohn–Sham level without a hole, and its final-state part is the rest, which is negative where the hole is better screened. Satellites, multiplets and vibrations are left out.", "method": "Plane-wave PAW DFT in VASP 6.6.1, in r²SCAN, RPBE and PBEsol, all on that one structure, with a cutoff of 450 eV, real-space projectors, Gaussian smearing of 0.15 eV, a shifted 4×4 mesh, and the Coulomb kernel cut off across the vacuum. The PAW files are Cu, Sb_d_GW and Br_GW. Each energy is the difference of two self-consistent total energies, with and without the hole (ΔSCF). The hole is spherical and has no spin, and the rest of the core is frozen. The runs have no spin. The electron goes to the Fermi level. Our own classical correction, for a charge and its mirror image with the calculated dipole, takes out the repulsion of the hole's periodic images. Charges are Bader's, from critic2, and count the hole's own. They're only a rough guide to a shift, since a hole makes its atom's basin swell, and the border between two atoms of one element moves easily. So a species' gain of Bader electrons overstates what the hole draws from the slab, most of all where its atom is bonded to the surface. A bond here is a distance within about 0.4 Å of the sum of two covalent radii.", "scale": "The calculation gives only differences, so each functional is made to match one measured line of each element, which no shift depends on: Sb 3d5/2 at 528.2 eV from the Fermi level in antimony (as given by the X-Ray Data Booklet); Br 3d5/2 at 77.36 eV in HBr gas (as given by Beach, 1985); Cu 2p3/2 at 932.7 eV from the Fermi level in copper (as given by the X-Ray Data Booklet).", "known_errors": "Our lab check was on faces of metals, clean and with atoms or small molecules. r²SCAN missed 19 measured shifts of the substrate's own top atoms by 0.07 eV on average, or 20% of their mean size (RPBE by 0.06 eV and PBEsol by 0.06 eV), and by 0.1 at most, and had the right sign in 15 of the 15 of 0.2 eV or more. It missed 34 binding energies by 0.20 eV on average, or 0.05% (RPBE by 0.26 eV and PBEsol by 0.27 eV), and by 0.7 at most. In a change of those from one species or surface to another it missed by 0.29 eV, or 23% of the changes' mean size. That met our own marks. It had no case like this one, with such a species on this sort of substrate, so these values' errors may be larger. The scale of Sb is set in a metallic crystal, and carries over to other materials less well. On such scales r²SCAN's binding energies of gases were off from measurements by -0.1 to +0.1 eV for Sn, -1.2 to -0.3 eV for Ti, -1.1 to -0.3 eV for Cr, +0.3 to +0.4 eV for Fe and +0.2 to +0.9 eV for Co (at most 0.3%), and no other element was tested. A distance between such a line and another element's has that error too, and shifts between like compounds should be surer. On the molecules by which we chose the PAW files, r²SCAN's shifts differed on average from those of all-electron PySCF, whose whole core relaxes, by 0.01 eV for Sb (0%; 3 molecules; 0.03 eV in the final-state part alone), 0.08 eV for Br (3%; 4 molecules; 0.01 eV in the final-state part alone) and 0.09 eV for Cu (16%; 3 molecules; 0.10 eV in the final-state part alone). In tests on Al, Cu or Ru, a line moved by 0.02 eV on average and 0.07 at most with the holes twice as far apart, at the same coverage (6 holes, in PBEsol); by 0.01 eV on average and 0.02 at most with a finer k-mesh (6 holes, in PBEsol); by 0.04 eV on average and 0.14 at most with a cutoff of 600 eV and exact projectors (6 holes, in r²SCAN). At the top of a tall species the holes' distance moved one by 0.11 eV. No thicker slab of a metal was tested. No shift of a surface species from a free molecule was checked against measurements, and such a one also has the error of the face's vacuum level. The lines are for this coverage, and include the field of the species in the other cells. In three PBEsol tests outside metals, a quarter of the coverage moved a line by 0.14 to 0.37 eV, or 14 to 27% of the species' change to the vacuum level. A line also depends on its structure: bonds 0.02 Å shorter moved one molecule's Hf 4f by 0.22 eV.", "substrate": {"about": "Its own lines are of a hole in a supercell of 64 atoms of the bulk crystal, at the slab's calculated lattice. The scales' crystals have lattices of their own, so even a pure metal's line can differ a little from the one that sets its scale.", "binding_energy_eV": {"Cu 2p3/2": {"r²SCAN": 932.8, "RPBE": 932.81, "PBEsol": 932.81}}, "clean_face's_work_function_eV": {"r²SCAN": 4.85, "RPBE": 4.61, "PBEsol": 4.92}, "work_function_with_the_species_in_r²SCAN_eV": 5.0}, "lines": [{"line": "Sb 3d5/2", "atom": "Sb1", "which_is": "Sb, bonded to 3 Cu of the surface", "atoms_like_it_with_itself": 1, "bond_lengths_ang": {"surface Cu": [2.49, 2.49, 2.55]}, "height_over_the_clean_face's_outermost_heavy_atom_ang": 2.0, "binding_energy_eV": {"r²SCAN": 526.92, "RPBE": 527.08, "PBEsol": 527.17}, "shifts": [{"from": "free SbBr3's Sb bonded to 3 Br", "eV": {"r²SCAN": -5.47, "RPBE": -5.34, "PBEsol": -5.06}, "initial-state_part_in_r²SCAN_eV": -2.07, "final-state_part_in_r²SCAN_eV": -3.4}], "in_r²SCAN": {"bader_charge_without_and_with_the_hole_e": [0.11, -0.17], "species'_gain_of_bader_electrons_with_the_hole": 1.28, "correction_for_the_hole's_images_already_included_eV": 0.0}}, {"line": "Br 3d5/2", "atom": "Br2", "which_is": "Br, bonded to 3 Cu of the surface", "atoms_like_it_with_itself": 3, "bond_lengths_ang": {"surface Cu": [2.47, 2.48, 2.55]}, "height_over_the_clean_face's_outermost_heavy_atom_ang": 2.1, "binding_energy_eV": {"r²SCAN": 68.67, "RPBE": 68.79, "PBEsol": 68.76}, "shifts": [{"from": "free SbBr3's Br bonded to Sb", "eV": {"r²SCAN": -2.32, "RPBE": -2.38, "PBEsol": -2.19}, "initial-state_part_in_r²SCAN_eV": 0.23, "final-state_part_in_r²SCAN_eV": -2.55}], "in_r²SCAN": {"bader_charge_without_and_with_the_hole_e": [-0.44, 0.03], "species'_gain_of_bader_electrons_with_the_hole": 0.66, "correction_for_the_hole's_images_already_included_eV": -0.01}}, {"line": "Cu 2p3/2", "atom": "Cu3", "which_is": "surface Cu bonded to 9 Cu, and to Br of the species", "atoms_like_it_with_itself": 9, "bond_lengths_ang": {"Cu": "2.44 to 2.56", "species Br": [2.5]}, "height_over_the_clean_face's_outermost_heavy_atom_ang": 0.0, "binding_energy_eV": {"r²SCAN": 932.63, "RPBE": 932.63, "PBEsol": 932.63}, "shifts": [{"from": "the substrate's own line", "eV": {"r²SCAN": -0.17, "RPBE": -0.18, "PBEsol": -0.18}, "initial-state_part_in_r²SCAN_eV": -0.33, "final-state_part_in_r²SCAN_eV": 0.16}], "in_r²SCAN": {"bader_charge_without_and_with_the_hole_e": [0.11, 0.62], "range_of_the_like_atoms'_initial-state_shifts_from_this_one_eV": [-0.04, 0.05], "correction_for_the_hole's_images_already_included_eV": 0.0}}, {"line": "Cu 2p3/2", "atom": "Cu4", "which_is": "surface Cu bonded to 9 Cu, and to Sb of the species", "atoms_like_it_with_itself": 3, "bond_lengths_ang": {"Cu": "2.44 to 2.63", "species Sb": [2.49]}, "height_over_the_clean_face's_outermost_heavy_atom_ang": 0.0, "binding_energy_eV": {"r²SCAN": 932.89, "RPBE": 932.91, "PBEsol": 932.91}, "shifts": [{"from": "the substrate's own line", "eV": {"r²SCAN": 0.09, "RPBE": 0.1, "PBEsol": 0.1}, "initial-state_part_in_r²SCAN_eV": 0.14, "final-state_part_in_r²SCAN_eV": -0.05}], "in_r²SCAN": {"bader_charge_without_and_with_the_hole_e": [-0.09, 0.42], "range_of_the_like_atoms'_initial-state_shifts_from_this_one_eV": [-0.08, 0.01], "correction_for_the_hole's_images_already_included_eV": 0.0}}], "agreement_of_the_functionals": {"shifts_whose_sign_they_agree_on": 3, "shifts_whose_sign_they_disagree_on": 0, "other_shifts_within_0.1_eV_of_zero_in_one_or_more": 1, "their_mean_span": "0.16 eV, or 8% of the shifts' mean size"}, "clean_face's_top_atoms'_binding_energies_in_r²SCAN_eV": ["Cu bonded to 9 Cu, 0.0 Å deep: 932.48", "Cu bonded to 12 Cu, 2.0 Å deep: 932.77"], "structure": {"about": "In Å, with z along the outward normal. The atoms with lines are numbered, and the rest of the species and the slab's nearest atoms follow.", "cell_ang": [[10.07, 0.0, 0.0], [-5.035, 8.721, 0.0], [0.0, 0.0, 19.0]], "atoms": ["Sb1 0.00 0.00 0.00", "Br2 0.02 4.38 0.08", "Cu3 -1.28 9.33 -1.94", "Cu4 -1.32 0.62 -2.02", "Br 0.01 8.58 0.07", "Br -0.01 12.88 0.07", "Cu -2.53 1.31 -4.02", "Cu 1.32 0.62 -2.02", "Cu 1.28 9.33 -1.94", "Cu 1.29 4.96 -1.96", "Cu 0.00 11.49 -1.97", "Cu -2.52 2.78 -2.03", "Cu 0.00 2.71 -1.86", "Cu -1.28 4.96 -1.95", "Cu -2.48 -1.57 -1.98", "Cu 0.01 1.34 -4.01", "Cu -2.48 10.04 -4.01", "Cu -1.24 -0.86 -4.04", "Cu -2.51 11.50 -2.03", "Cu 0.00 7.12 -1.96", "Cu 0.01 10.05 -3.99", "Cu -2.55 7.15 -1.98", "Cu -1.28 13.68 -1.95", "Cu 1.27 13.69 -1.94", "Cu -1.25 7.86 -4.00", "Cu 0.00 -1.60 -1.99", "Cu -3.76 -0.86 -4.00", "Cu -1.23 3.50 -4.00", "Cu -3.77 7.86 -4.04", "Cu -1.24 12.23 -4.02"]}, "run_times": ["the ground state of a slab in VASP, in PBEsol and then RPBE and then r²SCAN (68 atoms): 2,640 s on 16 vCPUs (AMD EPYC).", "a core hole of a slab in VASP, in PBEsol and then RPBE and then r²SCAN, 4 runs (68 atoms): 1,879 to 2,375 s each on 16 vCPUs (AMD EPYC, Intel Xeon)."]}